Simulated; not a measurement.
{"capacitor": "A film of polar (Pca2₁) ZrO₂ (001), 8 cation planes thick, at the polar bulk's lattice, between W(110) electrodes, with 1/2 O added and 1/2 H added for each outermost cation at the top face", "model": "It's a periodic stack at 0 K, which starts as one domain with abrupt, coherent interfaces, though the search may move their outermost anions. One slab of the electrode joins the film's top to the next image's bottom, which shorts the capacitor. The cell's area is 80.0 Å², each plane has 6 of the film's cations, and the electrodes are strained onto it. Unless a change is named, the film starts stoichiometric, with each face ending in half of a plane of O, one for each outermost cation. Polarisation is counted from the cubic fluorite's, with every O kept between its two planes of cations.", "method": "Plane-wave PAW DFT in VASP 6.6.1 at 520 eV, with 2 irreducible k-points, Gaussian smearing of 0.15 eV and no spin. For each face the learned potential PET-MAD proposed structures, from a basin-hopping search of the registry and the outermost atoms' places, at one orientation of the electrode. Where it found several low ones, they were ranked by three DFT steps each, in a film of 6 cation planes whose middle was held as in the bulk. The whole stack's atoms and its third cell vector were then relaxed in r²SCAN+rVV10, with PET-MAD proposing the steps. Every other method is a single point on that structure. A barrier is the distance from the Fermi level to the film's band edge, extrapolated to its outermost cations along the straight line of the electrostatic potential at its middle's atoms, whose slope is the field. In a polar (001) fluorite that line is fitted with a tail from each face, which falls to 31% a plane, so its field is the one that the middle would have without the faces' distortions. r²SCAN+rVV10's edges are those of a crystal that repeats the film's middle, on a Γ-centred mesh and without spin–orbit coupling. Each other method's edges are those, moved by its difference from r²SCAN+rVV10 in the bulk. r²SCAN+rVV10, PBEsol, LDA and RPBE, whose gaps are too small, are each self-consistent in the whole stack, as is TASK, whose gap is wider. The values with HSE06's edges keep r²SCAN+rVV10's potential and Fermi level in the stack. The polarisation is the Berry phase of the crystal that repeats the middle, and the displacement field adds the electrons' response to the film's field, by PBEsol's optical permittivity. A layer's offset is null where it lacks a fifth or more of the bulk's anions. A contact is a pair within 1.2 times the sum of its covalent radii, and isn't a bond where anions lie between two metals.", "known_errors": "These ideal interfaces miss our marks against measured ones, which are rough, oxidised and full of defects. Our 52 barriers with HSE06's edges are a mean of 0.6 eV (28%) off, counting three that we couldn't calculate as wholly wrong, and their changes between electrodes 0.47 eV (94%), with 71% of signs right. In GaN the Fermi level always came out too near the valence band, by up to 1.2 eV. In our own tests, HSE06 in the whole stack differed from its edges alone by a mean of 0.15 eV, and by up to 0.7 (25%). An electrode twice as thick moved two stacks' barriers by up to 0.07 eV (3%), and Quantum ESPRESSO matched VASP's PBEsol barriers to a mean of 0.01 eV (under 1%). The barriers' changes on switching also miss our mark. Eight are a mean of 0.7 eV (130%) from measured ones, which is worse than guessing no change. SrRuO₃'s screening length on BaTiO₃ is 2.1 and 3.4 times two measured ones. An electrode twice as thick moved two stacks' changes by 0.05 eV (14 and 10%). The four built-in voltages that we checked against measurements were a mean of 1.3 V (about 190%) off, and two had the wrong sign. These energies have no measured values to be checked against. Faces of nearly the same energy can have very different barriers, and the search can miss a lower one. Between HfO₂, Hf₀.₅Zr₀.₅O₂ and ZrO₂ on one electrode, beyond the usual shift between those films, 30% of the barriers differed by over 0.25 eV (14% of their mean), and the worst by 2.5 eV, which can reverse the change on switching. So such a difference may come from the face that was found, and not from the film or electrode.", "numerical_checks": {"polarised_upwards": "The relaxation took 7 DFT points, and left a largest force of 0.034 eV/Å. With the faces' tails fitted, r²SCAN+rVV10's voltage across the film, as the top's barrier less the bottom's, is -0.23 V, where a plain line gives -0.32. A single point with spin ended with no moment over 0.05 µB. A finer k-mesh moves PBEsol's barriers by up to 0.013 eV (0.3% of its gap), and the voltage across the film from -0.186 to -0.176 V (by 6%).", "polarised_downwards": "The relaxation took 7 DFT points, and left a largest force of 0.022 eV/Å. With the faces' tails fitted, r²SCAN+rVV10's voltage across the film, as the top's barrier less the bottom's, is -0.45 V, where a plain line gives -0.25. A single point with spin ended with no moment over 0.05 µB. A finer k-mesh moves PBEsol's barriers by up to 0.018 eV (0.5% of its gap), and the voltage across the film from -0.445 to -0.463 V (by 4%)."}, "the_film's_bulk": {"lattice": "stress-free", "atoms_in_its_cell": 12, "that_cell's_r²SCAN+rVV10_edges_A": [5.269, 5.059, 5.081], "angles_deg": [90.0, 90.0, 90.0], "gaps_eV": {"r²SCAN+rVV10": 4.39, "PBEsol": 3.83, "LDA": 3.79, "RPBE": 3.93, "TASK": 5.1, "HSE06": 5.53}, "the_polar_phase's_r²SCAN+rVV10_polarisation_across_the_film_uC_per_cm2": 54.3, "its_PBEsol_optical_permittivity": 5.43}, "the_electrodes": {"crystal": "bcc W", "face": "W(110)", "r²SCAN+rVV10_bulk_a_b_c_A": [3.153, 3.153, 3.153], "principal_strains_to_fit_the_film_percent": [2.6, 0.8], "atomic_planes": 5, "atoms_in_its_first_plane": {"W": 11}}, "on_switching": {"about": "Each polarity has its own lowest interfaces, so these include any change in their bonding or registry, which a real electrode may not follow. The effective screening length is ε₀ times the barrier's change over the displacement field's, and is negative where that bonding outweighs the imperfect screening.", "the_bottom_electrode": {"electron_barrier_with_the_polarisation_pointing_away_less_towards_it_eV": {"r²SCAN+rVV10": -0.34, "PBEsol": -0.31, "LDA": -0.3, "RPBE": -0.33, "TASK": -0.39, "the_methods_agree_in_sign": "yes", "PBEsol_on_a_finer_k-mesh": -0.34}, "r²SCAN+rVV10_effective_screening_length_A": -0.028}, "the_top_electrode": {"electron_barrier_with_the_polarisation_pointing_away_less_towards_it_eV": {"r²SCAN+rVV10": 0.12, "PBEsol": 0.05, "LDA": 0.06, "RPBE": 0.05, "TASK": 0.17, "the_methods_agree_in_sign": "yes", "PBEsol_on_a_finer_k-mesh": 0.06}, "r²SCAN+rVV10_effective_screening_length_A": 0.009}, "built-in_voltage_as_the_top's_electron_barrier_less_the_bottom's_interpolated_to_no_displacement_field_V": {"r²SCAN+rVV10": -0.33, "PBEsol": -0.3, "LDA": -0.29, "RPBE": -0.31, "TASK": -0.34, "the_methods_agree_in_sign": "yes"}, "mean_of_the_two_electron_barriers_upwards_less_downwards_eV": {"r²SCAN+rVV10": -0.23, "PBEsol": -0.18, "LDA": -0.18, "RPBE": -0.19, "TASK": -0.28, "the_methods_agree_in_sign": "yes"}, "energy_polarised_upwards_less_downwards_J_per_m2": {"r²SCAN+rVV10": 0.09, "PBEsol": 0.09, "LDA": 0.04, "RPBE": 0.2, "the_methods_agree_in_sign": "yes", "PBEsol_on_a_finer_k-mesh": 0.08}, "r²SCAN+rVV10_voltage_on_the_top_electrode_that_would_make_both_equally_stable_to_first_order_V": -0.08}, "what_the_change_does": {"about": "These are against the same capacitor with no change. The changed face was searched afresh, so they include any change in its reconstruction or registry, which can outweigh a small change's own effect. The O comes from O₂ and the H comes from H₂ at 0 K, with no zero-point energy or correction of the molecule's binding.", "without_the_change": "It stays polar, with 105% of the bulk's polarisation across its middle.", "polarised_upwards": {"outcome": "It stays polar, with 94% of the bulk's polarisation across its middle.", "shift_of_the_top's_electron_barrier_eV": {"r²SCAN+rVV10": -0.6, "PBEsol": -0.53, "LDA": -0.52, "RPBE": -0.55, "TASK": -0.65, "the_methods_agree_in_sign": "yes"}, "energy_of_the_change_eV_for_each_OH_added": {"r²SCAN+rVV10": -4.52, "PBEsol": -4.27, "LDA": -4.92, "RPBE": -3.35, "the_methods_agree_in_sign": "yes", "PBEsol_on_a_finer_k-mesh": -4.26}}, "polarised_downwards": {"outcome": "It stays polar, with 109% of the bulk's polarisation across its middle.", "shift_of_the_top's_electron_barrier_eV": {"r²SCAN+rVV10": -0.15, "PBEsol": -0.15, "LDA": -0.14, "RPBE": -0.16, "TASK": -0.11, "the_methods_agree_in_sign": "yes"}, "energy_of_the_change_eV_for_each_OH_added": {"r²SCAN+rVV10": -4.66, "PBEsol": -4.41, "LDA": -4.99, "RPBE": -3.68, "the_methods_agree_in_sign": "yes", "PBEsol_on_a_finer_k-mesh": -4.39}}}, "polarised_upwards": {"outcome": "It stays polar, with 94% of the bulk's polarisation across its middle.", "between_the_outermost_cation_planes_A": 17.73, "barriers_at_the_bottom_and_top_eV": {"HSE06's edges on r²SCAN+rVV10's line-up": {"for_electrons": [1.96, 1.73], "for_holes": [3.61, 3.83]}, "r²SCAN+rVV10": {"for_electrons": [1.55, 1.32], "for_holes": [2.88, 3.1]}, "PBEsol": {"for_electrons": [1.3, 1.11], "for_holes": [2.56, 2.75]}, "LDA": {"for_electrons": [1.26, 1.08], "for_holes": [2.57, 2.75]}, "RPBE": {"for_electrons": [1.35, 1.16], "for_holes": [2.61, 2.8]}, "TASK": {"for_electrons": [1.85, 1.61], "for_holes": [3.29, 3.53]}, "PBEsol_on_a_finer_k-mesh": {"for_electrons": [1.29, 1.11], "for_holes": [2.57, 2.75]}}, "upward_field_in_the_film_MV_per_cm": {"r²SCAN+rVV10": -1.3, "PBEsol": -1.0, "LDA": -1.0, "RPBE": -1.0, "TASK": -1.3}, "r²SCAN+rVV10_in_the_middle": {"upward_polarisation_of_its_structure_at_no_field_uC_per_cm2": 51.1, "upward_displacement_field_uC_per_cm2": 50.5, "strain_across_the_film_percent": 0.0}, "r²SCAN+rVV10_cation_planes_from_the_bottom": {"height_A": [0.0, 2.51, 5.07, 7.61, 10.15, 12.69, 15.24, 17.73], "cations'_offset_above_their_layer's_anions_A": [null, 0.26, 0.27, 0.28, 0.28, 0.28, 0.28, 0.25], "that_offset_in_the_bulk_A": [0.29, 0.29, 0.29, 0.29, 0.29, 0.29, 0.29, 0.29], "states_at_the_Fermi_level_per_eV_and_cation": [0.11, 0.0068, 0.00034, 2.9e-05, 3.1e-05, 0.00044, 0.0057, 0.079], "cations'_mean_Bader_charge_e": [2.45, 2.68, 2.68, 2.68, 2.68, 2.68, 2.68, 2.51]}, "r²SCAN+rVV10_interfaces": {"bottom": {"outermost_cations_to_the_electrode's_first_plane_A": 2.77, "that_plane's_buckling_A": 0.25, "outermost_non-metals'_heights_beyond_those_cations_A": {"O": [1.16, 1.18, 1.22, 1.26, 1.36, 1.38]}, "contacts_from_the_film_to_the_electrode": [{"pair": "O–W", "per_nm2": 17.5, "shortest_and_mean_A": [2.04, 2.16]}, {"pair": "Zr–W", "per_nm2": 28.8, "shortest_and_mean_A": [2.97, 3.44]}], "Bader_charge_of_the_electrode's_nearer_half_e_per_nm2": 3.05, "outermost_non-metals'_mean_Bader_charges_e": {"O": -1.26}, "search": "PET-MAD relaxed 192 structures, and DFT tried 4. In J/m² over the chosen one they had 0.00, 0.00, 0.13, 0.08 in r²SCAN+rVV10, roughly, and 0.00, 0.00, 0.08, 0.11 on PET-MAD."}, "top": {"outermost_cations_to_the_electrode's_first_plane_A": 2.76, "that_plane's_buckling_A": 0.38, "outermost_non-metals'_heights_beyond_those_cations_A": {"H": [1.1, 1.11, 1.33], "O": [0.42, 0.53, 0.59, 0.64, 0.67, 1.13, 1.25, 1.46, 1.49]}, "contacts_from_the_film_to_the_electrode": [{"pair": "H–W", "per_nm2": 5.0, "shortest_and_mean_A": [1.77, 1.91]}, {"pair": "O–W", "per_nm2": 18.8, "shortest_and_mean_A": [2.02, 2.16]}, {"pair": "Zr–W", "per_nm2": 27.5, "shortest_and_mean_A": [2.86, 3.4]}], "Bader_charge_of_the_electrode's_nearer_half_e_per_nm2": 5.06, "outermost_non-metals'_mean_Bader_charges_e": {"H": -0.48, "O": -1.26}, "search": "PET-MAD relaxed 192 structures, and DFT tried 4. In J/m² over the chosen one they had 0.00, 0.03, 0.07, 0.14 in r²SCAN+rVV10, roughly, and 0.00, 0.01, 0.03, 0.06 on PET-MAD."}}, "r²SCAN+rVV10_structure": {"formula": "O99Zr48H3W55", "cell_A": [[5.269, 0.0, 0.0], [0.0, 15.177, 0.0], [0.859, -4.814, 32.008]], "only_these_atoms_are_printed": "those from 0.7 Å inside the outermost cations' planes to 3.7 Å outside", "atoms_x_y_z_A": "W 3.25 8.30 -2.92; W 0.46 9.81 -2.88; W 3.72 5.74 -2.82; W 4.43 0.23 -2.82; W 1.37 4.43 -2.77; W 2.10 14.03 -2.76; W 0.79 7.03 -2.74; W 1.52 1.56 -2.74; W 4.09 2.80 -2.71; W 2.89 11.02 -2.68; W 5.14 12.36 -2.67; O 0.65 3.12 -1.38; O 3.25 4.22 -1.36; O 3.57 14.32 -1.26; O 0.60 8.54 -1.22; O 3.17 9.43 -1.18; O 0.83 13.44 -1.16; Zr 5.03 5.04 -0.03; Zr 2.37 7.74 -0.03; Zr 2.44 2.56 0.00; Zr 2.51 12.71 0.00; Zr 5.00 10.08 0.02; Zr 5.15 15.07 0.05; O 3.37 6.06 0.70; Zr 2.45 5.26 17.55; Zr 5.17 2.50 17.69; Zr 2.81 10.07 17.71; Zr 0.23 12.61 17.73; Zr 2.62 15.09 17.82; Zr 0.02 7.80 17.85; O 4.85 10.66 18.14; O 1.74 1.71 18.25; O 2.15 11.86 18.32; O 4.43 0.74 18.36; O 3.98 6.29 18.39; H 3.38 3.30 18.82; H 3.61 8.61 18.84; O 1.33 6.48 18.85; O 1.02 14.14 18.98; H 3.91 13.03 19.05; O 0.56 3.80 19.19; O 1.36 9.14 19.21; W 0.07 10.55 20.29; W 1.66 2.19 20.32; W 4.41 0.84 20.42; W 4.06 3.64 20.43; W 2.56 11.90 20.45; W 3.69 6.37 20.50; W 4.91 13.27 20.50; W 3.18 9.13 20.54; W 1.24 5.09 20.58; W 0.80 7.69 20.61; W 2.07 14.70 20.67"}}, "polarised_downwards": {"outcome": "It stays polar, with 109% of the bulk's polarisation across its middle.", "between_the_outermost_cation_planes_A": 17.69, "barriers_at_the_bottom_and_top_eV": {"HSE06's edges on r²SCAN+rVV10's line-up": {"for_electrons": [2.3, 1.85], "for_holes": [3.24, 3.69]}, "r²SCAN+rVV10": {"for_electrons": [1.89, 1.44], "for_holes": [2.51, 2.96]}, "PBEsol": {"for_electrons": [1.61, 1.17], "for_holes": [2.22, 2.67]}, "LDA": {"for_electrons": [1.56, 1.13], "for_holes": [2.24, 2.66]}, "RPBE": {"for_electrons": [1.68, 1.22], "for_holes": [2.26, 2.72]}, "TASK": {"for_electrons": [2.23, 1.78], "for_holes": [2.88, 3.33]}, "PBEsol_on_a_finer_k-mesh": {"for_electrons": [1.63, 1.17], "for_holes": [2.21, 2.67]}}, "upward_field_in_the_film_MV_per_cm": {"r²SCAN+rVV10": -2.6, "PBEsol": -2.5, "LDA": -2.4, "RPBE": -2.6, "TASK": -2.6}, "r²SCAN+rVV10_in_the_middle": {"upward_polarisation_of_its_structure_at_no_field_uC_per_cm2": -59.0, "upward_displacement_field_uC_per_cm2": -60.2, "strain_across_the_film_percent": -0.3}, "r²SCAN+rVV10_cation_planes_from_the_bottom": {"height_A": [0.0, 2.5, 5.02, 7.55, 10.09, 12.63, 15.17, 17.69], "cations'_offset_above_their_layer's_anions_A": [null, -0.32, -0.32, -0.32, -0.31, -0.31, -0.3, -0.32], "that_offset_in_the_bulk_A": [-0.29, -0.29, -0.29, -0.29, -0.29, -0.29, -0.29, -0.29], "states_at_the_Fermi_level_per_eV_and_cation": [0.2, 0.0077, 0.00056, 4.9e-05, 1.1e-05, 0.00014, 0.0017, 0.033], "cations'_mean_Bader_charge_e": [2.28, 2.67, 2.68, 2.68, 2.68, 2.68, 2.68, 2.63]}, "r²SCAN+rVV10_interfaces": {"bottom": {"outermost_cations_to_the_electrode's_first_plane_A": 2.55, "that_plane's_buckling_A": 0.34, "outermost_non-metals'_heights_beyond_those_cations_A": {"O": [0.31, 0.35, 0.42, 0.48, 0.52, 0.93]}, "contacts_from_the_film_to_the_electrode": [{"pair": "O–W", "per_nm2": 8.8, "shortest_and_mean_A": [2.01, 2.08]}, {"pair": "Zr–W", "per_nm2": 28.8, "shortest_and_mean_A": [2.83, 3.25]}], "Bader_charge_of_the_electrode's_nearer_half_e_per_nm2": -0.02, "outermost_non-metals'_mean_Bader_charges_e": {"O": -1.26}, "search": "PET-MAD relaxed 192 structures, and DFT tried 4. In J/m² over the chosen one they had 0.00, 0.00, 0.11, 0.10 in r²SCAN+rVV10, roughly, and 0.00, 0.08, 0.10, 0.11 on PET-MAD."}, "top": {"outermost_cations_to_the_electrode's_first_plane_A": 3.09, "that_plane's_buckling_A": 0.23, "outermost_non-metals'_heights_beyond_those_cations_A": {"H": [1.68, 1.75, 2.08], "O": [1.18, 1.33, 1.36, 1.39, 1.41, 1.54, 1.58, 1.79, 1.85]}, "contacts_from_the_film_to_the_electrode": [{"pair": "H–W", "per_nm2": 8.8, "shortest_and_mean_A": [1.81, 1.93]}, {"pair": "O–W", "per_nm2": 23.8, "shortest_and_mean_A": [1.98, 2.14]}, {"pair": "Zr–W", "per_nm2": 25.0, "shortest_and_mean_A": [3.17, 3.63]}], "Bader_charge_of_the_electrode's_nearer_half_e_per_nm2": 8.01, "outermost_non-metals'_mean_Bader_charges_e": {"H": -0.46, "O": -1.22}, "search": "PET-MAD relaxed 192 structures, and DFT tried 4. In J/m² over the chosen one they had 0.00, 0.12, 0.14, 0.25 in r²SCAN+rVV10, roughly, and 0.00, 0.19, 0.22, 0.25 on PET-MAD."}}, "r²SCAN+rVV10_structure": {"formula": "O99Zr48H3W55", "cell_A": [[5.269, 0.0, 0.0], [0.0, 15.177, 0.0], [-1.968, -7.518, 32.098]], "only_these_atoms_are_printed": "those from 0.7 Å inside the outermost cations' planes to 3.7 Å outside", "atoms_x_y_z_A": "W 5.01 12.06 -2.74; W 2.67 10.71 -2.72; W 1.60 1.03 -2.61; W 3.73 5.19 -2.58; W 0.80 6.54 -2.58; W 1.17 3.77 -2.57; W 3.93 2.40 -2.57; W 2.06 13.41 -2.48; W 4.54 14.86 -2.43; W 0.36 9.40 -2.41; W 3.13 7.89 -2.39; O 3.76 3.79 -0.93; O 1.10 3.88 -0.52; O 1.93 13.38 -0.48; O 4.52 14.57 -0.42; O 0.49 9.39 -0.35; O 3.13 8.13 -0.31; Zr 2.42 5.31 -0.06; Zr 5.16 2.38 -0.02; Zr 5.10 7.48 0.00; Zr 2.55 0.09 0.02; Zr 5.24 12.70 0.03; Zr 2.49 10.05 0.04; O 1.88 4.07 17.05; O 1.89 14.25 17.06; O 4.51 3.43 17.14; Zr 2.85 12.49 17.61; Zr 0.17 10.27 17.63; Zr 2.73 7.57 17.70; Zr 0.11 0.09 17.72; Zr 0.18 5.12 17.72; Zr 2.72 2.34 17.78; O 4.33 11.48 18.87; O 1.72 11.48 19.03; O 3.83 0.83 19.05; O 1.19 1.58 19.08; O 1.46 6.52 19.11; O 4.09 5.69 19.23; O 0.75 9.17 19.27; H 2.83 13.65 19.37; H 1.64 4.15 19.45; O 3.28 8.64 19.48; O 0.42 14.17 19.55; H 4.42 3.24 19.77; W 1.98 10.10 20.66; W 3.88 14.36 20.69; W 1.66 12.81 20.69; W 0.85 3.11 20.70; W 3.18 4.47 20.75; W 0.23 5.97 20.78; W 4.89 8.73 20.84; W 3.65 1.85 20.87; W 1.17 0.41 20.88; W 4.45 11.53 20.89; W 2.54 7.30 20.89"}}, "run_times": ["r²SCAN+rVV10 relaxation of the film's bulk crystal in VASP (12 atoms): 608 s on 32 vCPUs (AMD EPYC).", "r²SCAN+rVV10, PBEsol, LDA, RPBE, TASK band edges of the film's bulk crystal in VASP (12 atoms): 92 s on 32 vCPUs (AMD EPYC).", "HSE06 band edges of the film's bulk crystal in VASP (12 atoms): 2,387 s on 32 vCPUs (AMD EPYC).", "r²SCAN+rVV10 Berry phases and PBEsol optical permittivity of the film's bulk crystal in VASP (12 atoms): 736 s on 32 vCPUs (AMD EPYC).", "r²SCAN+rVV10 relaxation of an electrode's bulk crystal in VASP (2 atoms): 181 s on 16 vCPUs (AMD EPYC).", "r²SCAN+rVV10 relaxation and single points of a molecule in VASP, 2 runs (2 atoms): 117 to 313 s each on 16 vCPUs (AMD EPYC).", "search for an interface's structure with the learned potential PET-MAD, 4 runs (127 to 133 atoms): 561 to 892 s each on 32 vCPUs (AMD EPYC, Intel Xeon).", "first relaxation of a capacitor with the learned potential PET-MAD, 18 runs (163 to 205 atoms): 16 to 47 s each on 8 vCPUs (AMD EPYC, Intel Xeon).", "r²SCAN+rVV10 relaxation of a capacitor in VASP, with steps from PET-MAD, 18 runs (163 to 205 atoms): 1,673 to 5,080 s each on 32 vCPUs (AMD EPYC, Intel Xeon).", "r²SCAN+rVV10 single point of a capacitor in VASP, with Bader charges by critic2, 3 runs (199 to 205 atoms): 1,272 to 1,422 s each on 32 vCPUs (AMD EPYC).", "PBEsol, LDA, RPBE single points of a capacitor in VASP, 3 runs (199 to 205 atoms): 1,298 to 2,335 s each on 32 vCPUs (AMD EPYC).", "PBEsol single point of a capacitor in VASP, 3 runs (199 to 205 atoms): 1,073 to 1,374 s each on 32 vCPUs (AMD EPYC, Intel Xeon).", "r²SCAN+rVV10 single point of a capacitor with spin in VASP, 3 runs (199 to 205 atoms): 2,613 to 3,104 s each on 32 vCPUs (AMD EPYC, Intel Xeon).", "TASK single point of a capacitor in VASP, 3 runs (199 to 205 atoms): 1,557 to 1,809 s each on 32 vCPUs (AMD EPYC, Intel Xeon).", "r²SCAN+rVV10 band edges and Berry phase of a crystal that repeats the film's middle in VASP, 3 runs (12 atoms): 87 to 109 s each on 32 vCPUs (AMD EPYC)."]}